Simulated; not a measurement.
{"formula": "Ba2V2O5", "space_group": "P4/mmm", "property": "relaxed structure and formation energy", "method": {"name": "r²SCAN+U (U = 1 eV on V)", "program": "dft", "known_error": "On oxides and halides with a U in our tests, it missed measured formation enthalpies by 0.03 eV per atom and volumes by 1% on average. Its competing phases and elements may have used any of our builds. Put on one zero, their energies agreed within 0.13 meV per atom in nine of ten, but about one magnetic run in fifty ended in another state."}, "notes": ["A learned potential took the relaxation's first steps, and DFT finished it. No distortion of lower symmetry was looked for, except any that an order of spins or orbitals brings, so the crystal may be unstable against one.", "The hull is built from a list of measured and predicted phases of these elements, in the same method. Most of those were relaxed by a learned potential and then loosely by DFT, which in a few left the potential's cell as it was.", "The energies of the metals with a U, and of O₂, F₂ and Cl₂, each have a shift that is fitted to measured formation enthalpies.", "A label such as Ba1 counts that element's sites, in the structure's order.", "The formation energy is relative to bcc Ba, V's fitted energy and O₂'s fitted energy.", "The relaxed crystal is itself among the listed phases, one from the Materials Project.", "r²SCAN+U can choose the wrong magnetic order, or give one to a crystal that really has none."], "caution": "Some of these results are doubtful; see the notes after them.", "values": {"formation_energy_eV_per_atom": -2.693, "energy_above_hull_meV_per_atom": 105, "band_gap_eV": 0.0, "states_at_fermi_level_per_eV_per_atom": 0.28, "unenhanced_sommerfeld_coefficient_mJ_per_K2_per_mol_of_atoms": 0.66, "density_g_per_cm3": 5.88, "volume_Å3_per_atom": 14.32, "magnetic_order": "antiferromagnetic", "kind_of_order_is_decided_in_this_method": true, "net_moment_μB_per_formula_unit": 0.0, "dimensions_of_bonding": 3, "is_polar": false, "nearest_neighbours_Å": {"V–O": 1.94, "Ba–O": 2.75}, "neighbours": {"Ba1": "12 O (4 at 2.80 and 8 at 2.96 Å) [BaO₁₂ cuboctahedron]", "Ba2": "8 O at 2.75 Å [distorted BaO₈ cube]", "V": "5 O (1 at 1.94 and 4 at 2.00 Å) [VO₅ square pyramid]", "O1": "2 V at 1.94 Å (180° apart) and 4 Ba at 2.80 Å", "O2": "2 V at 2.00 Å (165° apart) and 4 Ba (2 at 2.75 and 2 at 2.96 Å)"}, "shortest_distances_of_other_pairs_Å": {"Ba–V": 3.41, "V–V": 3.89, "Ba–Ba": 3.96}, "lowest_mixture_of_other_formulas": [{"formula": "Ba3V2O8", "space_group": "R-3m", "share_of_atoms": 0.722, "formation_energy_eV_per_atom": -3.077, "structure_is_from": "the Materials Project"}, {"formula": "Ba2VO4", "space_group": "P2_1/c", "share_of_atoms": 0.194, "formation_energy_eV_per_atom": -2.958, "structure_is_from": "the Materials Project"}, {"formula": "V", "share_of_atoms": 0.083}], "energy_above_that_mixture_meV_per_atom": 105}, "structure": {"cell": {"a": 3.963, "c": 8.208}, "sites": [["Ba", "1a", 0, 0, 0], ["Ba", "1b", 0, 0, 0.5], ["V", "2h", 0.5, 0.5, 0.2369], ["O", "1c", 0.5, 0.5, 0], ["O", "4i", 0, 0.5, 0.2685]], "relaxed_in": "r²SCAN+U (U = 1 eV on V)", "before_relaxation": {"source": "a calculated one from the Materials Project", "space_group": "P4/mmm", "cell": {"a": 4.035, "c": 8.365}, "sites": [["Ba", "1a", 0, 0, 0], ["Ba", "1b", 0, 0, 0.5], ["V", "2h", 0.5, 0.5, 0.2392], ["O", "1c", 0.5, 0.5, 0], ["O", "4i", 0, 0.5, 0.2725]]}}, "notes_on_the_results": {"notes": ["The states at the Fermi level are averaged over about 0.1 eV. Its bands overlap so little that this average may be what gives it most of them, so they and the Sommerfeld coefficient are only rough.", "Through its 12 O, Ba1 shares faces with 6 Ba and 8 V, and corners with 12 Ba. Through its 8 O, Ba2 shares faces with 2 Ba, edges with 4 Ba and 8 V, and corners with 8 Ba. Through its 5 O, V shares faces with 4 Ba, edges with 4 Ba, and corners with 5 V (V–O–V 165 to 180°).", "Another structure of this formula, one from the Materials Project in space group Cmme, lies 10 meV per atom below the crystal. That structure has a formation energy of −2.703 eV per atom and 14.3 Å³ per atom, and is listed with 18 atoms in its primitive cell. On its own mesh of k-points, that structure's gap is 0.6 eV in r²SCAN+U (a full calculation may find another magnetic order, and a gap that differs by about 1 eV).", "The lowest calculated mixture of competing phases rests on the fitted energy of V, with which that metal's compounds are usually off by 0.1 eV for each of its atoms, and seldom by over 0.3. Alloys and other metal-rich compounds of V are left out in r²SCAN+U, and one of them might lower the mixture.", "Occupations of the d shells' natural orbitals, out of 1 for each spin, with U = 1 eV on V: V, majority 0.94 × 2, 0.30, 0.25, 0.18 and minority 0.23, 0.18, 0.13, 0.11 × 2.", "The electrons with a U may settle in several states, and this is the lowest that a search found in this cell.", "It has no gap, as the valence and conduction bands overlap, by at least 0.04 eV.", "The crystal comes out as a metal with its U, which suits insulators: a U favours moments, and an order of charges or orbitals that would open a gap can be missed."]}, "run_times": {"relaxation_and_ground_state": ["The learned potential PET-OMat, first guess at the structure, which DFT may not use (9 atoms): 12 s on 4 vCPUs (AMD EPYC).", "r²SCAN+U single point, 18 runs: from 6 s (9 atoms, 196 k-points, light settings) to 36 s (9 atoms, 648 k-points, spin-polarised) on 4 vCPUs (AMD EPYC), summing to 3.8 min.", "r²SCAN+U single point, 5 runs (18 atoms, spin-polarised): from 6 s (108 k-points, light settings) to 14 s (324 k-points) on 16 vCPUs (AMD EPYC), summing to 44 s.", "r²SCAN+U search for the lowest filling of the orbitals, 2 runs (9 atoms, 18 k-points, spin-polarised, light settings): 5 to 40 s each on 4 vCPUs (AMD EPYC).", "r²SCAN+U relaxation, 3 runs (spin-polarised): from 9 s (9 atoms, 294 k-points, 6 steps) to 15 s (18 atoms, 196 k-points, 5 steps) on 16 vCPUs (AMD EPYC), summing to 34 s.", "r²SCAN+U single point with band energies, 3 runs (9 atoms, 648 k-points, spin-polarised): from 11 s (bands at 23 k-points) to 31 s (bands at 514 k-points) on 16 vCPUs (AMD EPYC), summing to 58 s.", "Together these used 55 vCPU-minutes."]}}